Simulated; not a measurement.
{"formula": "TaC2H6TeCl5", "space_group": "Cmc2_1", "property": "refractive index and optical absorption", "method": {"name": "r²SCAN+rVV10 by independent particles, moved to HSE06's gap, without excitons, local fields, phonons or spin–orbit coupling", "program": "dft", "known_error": "In our tests on three crystals of molecules or rare-gas atoms the refractive index was 6 to 9% too high, partly because their relaxed cells are denser than the measured ones."}, "notes": ["If p, d or f levels of Te form a band edge, spin–orbit coupling mixes them, which can brighten a weak or forbidden transition, though not one that parity forbids.", "The onsets rest on HSE06's gap, which is too narrow in such crystals, and leave out excitons, which lower a real edge and so take back much of that error, or reverse it. In our two tests, that gap lay 0.3 and 0.4 eV above the measured edge of absorption.", "The remaining notes are on the crystal's structure and ground state.", "In a crystal of molecules, the gap in r²SCAN+rVV10 was typically 35 to 45% narrower than by G₀W₀ in our tests.", "With spin–orbit coupling a gap in r²SCAN+rVV10 is usually too narrow, so it needn't be nearer the real one than the gap without."], "caution": "Some of these results are doubtful; see the notes after them.", "values": {"refractive_index_at_long_wavelengths": 1.98, "electronic_permittivity": 3.92, "refractive_index_at_589_nm": 2.09, "refractive_index_at_589_nm_by_polarisation": {"along a": 2.13, "along b": 2.07, "along c": 2.07}, "birefringence_at_long_wavelengths": 0.043, "birefringence_at_589_nm": 0.063, "abbe_number": null, "onset_of_direct_absorption_at_1_per_μm_eV": 2.81, "onset_above_band_gap_eV": 0.1, "onset_of_direct_absorption_at_10_per_μm_eV": 2.91, "direct_absorption_at_589_nm_per_μm": 0, "efficiency_of_an_ideal_solar_cell_0.5_μm_thick_by_direct_absorption_percent": 6.2}, "structure": {"cell": {"a": 8.055, "b": 11.981, "c": 10.759}, "sites": [["Ta", "4a", 0, 0.2101, 0], ["C", "8b", 0.1923, 0.4536, 0.205], ["H", "8b", 0.1654, 0.3877, 0.2717], ["H", "8b", 0.1921, 0.4643, 0.7481], ["H", "8b", 0.1904, 0.0619, 0.6582], ["Te", "4a", 0, 0.4516, 0.0686], ["Cl", "4a", 0, 0.0221, 0.9511], ["Cl", "4a", 0, 0.1815, 0.2142], ["Cl", "4a", 0, 0.2731, 0.7941], ["Cl", "8b", 0.2137, 0.2643, 0.5033]], "relaxed_in": "r²SCAN+rVV10", "starting_structure": "a measured one from the Crystallography Open Database"}, "ground_state": {"method": "r²SCAN+rVV10", "program": "dft", "energy_above_hull_meV_per_atom": 48, "magnetic_order": "none"}, "notes_on_the_results": {"notes": ["Every transition is moved up by 0.67 eV, which makes the least direct gap 2.71 eV, as in HSE06. That is also its band gap.", "The transition across r²SCAN+rVV10's least direct gap, at Γ, is weak: its Kane energy 2|p|²/m is 0.05 eV, as a mean over polarisations (0.00 along a, 0.05 along b and 0.10 along c). That is summed over the 2 transitions within about 0.03 eV of the lowest. The first transition at that point whose mean Kane energy is 1 eV or more lies 1.64 eV higher.", "The polarisations' onsets lie close together: their spread, from where one reaches 1 per μm to where all do, is 0.07 eV.", "Up to 10 eV, the mean ε₂, smoothed by 0.1 eV, has 6 peaks, of which the lowest in energy and the most prominent are 2.1 at 3.0 eV, 5.7 at 4.9 eV, 6.3 at 5.5 eV and 4.3 at 8.1 eV.", "The mean index rises by 0.1283 from 656 to 486 nm, for an Abbe number of 8.5, which doesn't count, since the crystal absorbs at or near those wavelengths.", "Sunlight (AM1.5G) offers 3.9 mA/cm² above the band gap of 2.71 eV, of which a film 500 nm thick on a mirror, with no reflection at its front, absorbs 2.8. With only the radiative loss of a perfect absorber with that gap, a film's efficiency would be 6.2%.", "Spin–orbit coupling, which is left out, narrows the least direct gap by 0.11 eV, and may move the onsets by as much."]}, "run_times": {"this_property": ["HSE06 single point with band energies (30 atoms, 24 k-points, bands at 2 k-points): 33 s on 32 vCPUs (Intel Xeon).", "r²SCAN+rVV10 single point with independent-particle optics (30 atoms, 48 k-points, 192 bands, k·p interpolation between the k-points): 38 s on 16 vCPUs (AMD EPYC).", "r²SCAN+rVV10 single point with independent-particle optics (30 atoms, 48 k-points, 1 k-point for the optics, 56 empty bands): 16 s on 16 vCPUs (AMD EPYC).", "Together these used 32 vCPU-minutes."]}}